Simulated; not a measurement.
{"formula": "Li4PmTm3Se8", "space_group": "R-3m", "property": "band gap", "method": {"name": "HSE06, without phonons or spin–orbit coupling", "program": "our DFT code", "known_error": "In our tests on six semiconductors with 4f electrons in the core, HSE06's gap was narrower than the measured one, mostly an edge of absorption, by 0.35 eV on average and by up to 0.6."}, "notes": ["Whether the gap is direct is left open, since the calculated cell is nearly 4 copies of a smaller one, whose bands it folds together.", "Real 4f levels can lie within the gap, and absorb light below it.", "The remaining notes are on the crystal's structure and ground state.", "Pm and Tm are calculated as trivalent, with their 4f electrons held in the core, so those moments and levels are left out. Their PAW files are pslibrary's, regenerated with an added f projector that was set by agreement with VASP.", "Tm's empty 4f level may really lie below the conduction band, and narrow the gap."], "values": {"band_gap_eV": 2.36, "gap_type": null, "least_direct_gap_eV": null}, "structure": {"cell": {"a": 8.09, "c": 19.449}, "sites": [["Li", "3a", 0, 0, 0], ["Li", "9e", 0.5, 0, 0], ["Pm", "3b", 0, 0, 0.5], ["Tm", "9d", 0.5, 0, 0.5], ["Se", "6c", 0, 0, 0.2491], ["Se", "18h", 0.1621, 0.8379, 0.0828]], "relaxed_in": "r²SCAN", "starting_structure": "a calculated one from the Alexandria database"}, "ground_state": {"method": "r²SCAN", "program": "our DFT code", "energy_above_hull_meV_per_atom": 5, "band_gap_eV": 1.97, "magnetic_order_without_4f_moments": "none"}, "run_times": {"this_property": ["Our DFT code, HSE06 single point with band energies (16 atoms, 3×3×3 k-mesh, bands at 3 k-points): 1.9 min on 16 vCPUs (Intel Xeon)."]}}